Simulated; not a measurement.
{"formula": "Ru2Br5Cl", "space_group": "Amm2", "property": "magnetic ground state among collinear orders", "method": {"name": "r²SCAN+rVV10", "program": "dft", "known_error": "On oxides and halides that come out as metals without a U in our tests, it told rightly whether a magnet has a net moment or is an antiferromagnet in 25 of 44, and gave moments to 32 of 38 that have no magnetic order. Its competing phases and elements may have used any of our builds. Put on one zero, their energies agreed within 0.13 meV per atom in nine of ten, but about one magnetic run in fifty ended in another state."}, "caution": "Some of these results are doubtful; see the notes after them.", "values": {"magnetic_order": "none", "kind_of_order_is_decided_in_this_method": true, "net_moment_μB_per_formula_unit": 0.0}, "structure": {"cell": {"a": 5.792, "b": 11.183, "c": 6.366}, "sites": [["Ru", "4c", 0.2726, 0, 0], ["Br", "2a", 0, 0, 0.3072], ["Br", "4d", 0, 0.1519, 0.8426], ["Br", "4e", 0.5, 0.1613, 0.1667], ["Cl", "2b", 0.5, 0, 0.6946]], "relaxed_in": "r²SCAN+rVV10", "starting_structure": "a calculated one from the Open Quantum Materials Database"}, "ground_state": {"method": "r²SCAN+rVV10", "program": "dft", "energy_above_hull_meV_per_atom": 3}, "notes_on_the_results": {"notes": ["No lower state came from starting with parallel or opposed spins. The first, coarse run had moments, which died in the relaxation.", "In our runs, under 1% of the halogen-rich crystals that began from a measured structure were metals without moments. So the real crystal may distort, split its valences or take moments, and have a gap, though HSE06 seldom opened one in such a metal's own structure."]}}